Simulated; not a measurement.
{"material": "amorphous SiO₂/largely crystalline HfO₂ with an oxide layer of 75% Cs and 25% Ga", "family": "dipole layers between amorphous silica and largely crystalline hafnia", "design": {"dopant": "Ga", "codopant": "Cs", "share": 75}, "added_cations_1e14_per_cm2": {"Cs": 5.44, "Ga": 1.81}, "method": "Learned potentials made this structure. NEP89 quenched the two films, and PET-MAD relaxed them, and then, with every mass set to 25 u, melted the middle of the stack at 5000 K, held it at 3200 K for 4.5 ps, cooled it to 1400 K in 9 ps and then to 100 K, and relaxed it. r²SCAN at 500 eV (PAW, Γ point, dipole correction) then relaxed it for up to 12 steps, towards 0.12 eV/Å. Atoms tagged 0 stayed where the potentials put them, and those tagged 2 moved as one body. The undoped stacks' and crystalline oxides' values were calculated beforehand in the DFT code, with the same PAW files. A threshold shift is the vacuum step of a blank, which is the same stack with a layer of HfO₂, less this stack's.", "check_against_measurements": "This method missed its check: for six elements, differences between mean shifts were 0.32 V off, where 0.25 was allowed and predicting no change gives 0.44. That supports a large change's direction, and not its size. The other quantities are unchecked. No measured shift was compared for Cs. No measured shift was compared for Ga.", "limits": "There is no silicon channel, gate metal or fixed charge, and the layer was put at the interface by hand. The potentials have no explicit long-range electrostatics. PET-MAD's energies favour large dipoles more than r²SCAN's do, so it probably exaggerates differences between layers. The slab's free faces can set its gap. The melt's height is fixed by an assumed volume for each oxide, which the added thickness mostly repeats.", "note": "This is one small glass. Its step scatters from glass to glass by 0.6 to 1.2 V, depending on the layer, so only the mean of many is a prediction. A state's shares are as the DFT code divides it among the atoms, and another division would give other shares.", "zero_of_the_shifts": "The blank only adds HfO₂ to HfO₂, which should shift nothing, yet its vacuum step lies 0.26 ± 0.05 V from that of the stack with no layer, for an unknown cause. So the zero of these shifts is unsure by about that much, and those from the blank were mostly more negative than the measured ones.", "threshold_shift_of_all_cells_V": {"mean": -1.679, "standard_error": 0.126, "cells": 123, "mean_from_the_stack_with_no_layer": -1.419}, "r2SCAN": {"vacuum_step_hafnia_less_silica_eV": 0.024, "slab_gap_eV": 3.875, "highest_filled_state_shares": {"Si": 0.0, "O": 0.95, "Hf": 0.04, "Cs": 0.0, "Ga": 0.01}, "lowest_empty_state_shares": {"Si": 0.17, "O": 0.66, "Hf": 0.02, "Cs": 0.12, "Ga": 0.04}, "threshold_shift_V": -2.045, "largest_force_left_eV_per_angstrom": 0.086, "dopants": {"Cs": {"effective_coordination_number": 6.27, "oxygen_bond_angstrom": 3.205, "share_of_its_oxygens_on_Si": 0.6, "share_of_its_oxygens_on_Hf": 0.47}, "Ga": {"effective_coordination_number": 4.3, "oxygen_bond_angstrom": 1.9, "share_of_its_oxygens_on_Si": 0.44, "share_of_its_oxygens_on_Hf": 0.56}}, "Si_O_Si_bridges": 44, "oxygens_on_one_Si": 8, "O_O_bonds": 0}, "structure_from_the_learned_potentials": {"cell_angstrom": [10.5, 10.5, 30.0], "elements": "Si O O Si O O Si O O O O O O O O O O O Si Si O Si O O O O Si Si O O Si O O Si Si O Si O Si Si O O O O Si Si O O O O O O O Si Si O O O Si Si Si O O Si O O O Si O O O Si O Hf Hf O Hf O O O Hf O O Hf O O O O O O Hf Hf Hf O O O O Hf O Hf Hf O O Hf Hf O O Hf O Hf Hf O Hf O Hf O Hf O O O O O Hf O O Hf O O O Hf O O O O O O O O O O O Hf O Hf O O Cs Cs Cs O Cs Ga Ga O O O Cs Cs", "tags": "11011001011100100110111101100100010001010000011110010010001101101000101011122212211221222112121122221112122112222112111122112212112121122122111211111111111111", "positions_angstrom": [[3.799, 9.785, 11.433], [1.388, 8.971, 10.106], [6.627, 9.704, 5.349], [1.609, 1.535, 12.1], [7.474, 5.676, 12.563], [6.718, 4.893, 7.542], [4.509, 2.993, 8.256], [5.875, 2.91, 9.105], [7.6, 8.615, 7.64], [0.304, 2.246, 15.398], [7.04, 8.332, 12.854], [6.956, 8.8, 10.249], [5.556, 5.339, 5.205], [1.045, 4.351, 5.866], [4.034, 9.82, 9.825], [8.348, 3.036, 8.206], [1.243, 9.675, 5.48], [7.319, 4.648, 10.191], [9.901, 6.644, 10.898], [0.204, 8.68, 6.256], [3.166, 8.282, 11.751], [6.815, 9.499, 11.735], [2.055, 2.518, 13.284], [9.248, 9.759, 9.635], [4.457, 6.346, 7.325], [7.792, 0.246, 11.951], [2.226, 7.67, 10.551], [7.862, 9.688, 6.425], [9.864, 2.401, 6.169], [1.723, 2.459, 10.734], [4.021, 10.445, 8.365], [7.293, 3.114, 5.757], [2.915, 6.08, 5.232], [0.607, 2.256, 9.55], [3.371, 5.82, 8.388], [4.822, 3.277, 6.676], [7.117, 3.914, 8.786], [9.401, 7.49, 12.19], [1.555, 5.878, 6.122], [8.15, 4.527, 11.598], [3.652, 4.265, 8.805], [3.831, 10.454, 5.245], [1.917, 5.953, 7.703], [3.85, 1.557, 8.455], [6.113, 4.17, 6.204], [1.73, 2.919, 14.858], [9.071, 7.203, 9.588], [1.041, 6.646, 10.953], [5.272, 9.952, 12.044], [1.891, 1.73, 6.098], [5.171, 9.845, 7.384], [9.654, 2.396, 10.174], [8.015, 0.734, 6.914], [0.844, 2.901, 6.602], [8.091, 7.105, 13.148], [9.223, 9.119, 5.747], [2.683, 10.059, 7.53], [0.941, 3.118, 8.216], [0.316, 9.762, 9.201], [8.19, 8.569, 9.21], [2.395, 0.167, 6.043], [3.293, 6.797, 9.682], [8.492, 7.058, 14.654], [8.362, 2.306, 6.735], [0.819, 0.744, 9.022], [4.749, 7.971, 5.326], [0.517, 7.113, 5.864], [4.431, 6.442, 5.711], [9.624, 5.083, 11.183], [0.293, 8.938, 7.863], [0.128, 0.924, 12.319], [5.069, 9.499, 5.784], [7.81, 1.991, 19.439], [6.074, 2.274, 20.601], [8.963, 3.854, 19.7], [3.721, 9.14, 22.975], [4.838, 7.392, 23.264], [6.203, 0.389, 24.737], [2.55, 7.015, 17.684], [3.72, 5.645, 22.976], [4.836, 0.39, 23.262], [10.38, 5.515, 19.272], [4.922, 9.226, 19.127], [7.502, 9.134, 24.365], [3.721, 2.143, 22.974], [10.311, 7.36, 21.153], [8.971, 5.638, 22.976], [6.248, 2.135, 22.778], [8.646, 0.384, 24.787], [5.003, 7.422, 21.126], [9.204, 0.479, 19.216], [2.253, 9.139, 24.369], [1.216, 5.52, 20.743], [3.397, 3.892, 24.788], [2.704, 1.996, 15.803], [7.522, 7.328, 20.697], [8.646, 3.883, 24.786], [4.836, 3.893, 23.262], [8.651, 7.386, 24.793], [7.498, 2.134, 24.363], [1.078, 8.349, 17.606], [7.494, 3.956, 20.982], [8.126, 3.098, 12.317], [2.25, 2.141, 24.364], [3.789, 7.523, 19.24], [0.954, 3.891, 24.738], [8.973, 9.134, 22.975], [1.294, 9.209, 20.735], [2.258, 3.906, 20.33], [10.09, 7.386, 23.267], [10.086, 3.886, 23.263], [1.002, 9.129, 22.785], [7.501, 5.635, 24.365], [10.361, 0.394, 21.014], [6.298, 9.05, 20.643], [3.402, 7.393, 24.795], [1.326, 2.153, 20.497], [2.313, 7.26, 20.605], [9.808, 0.429, 17.378], [5.519, 0.365, 21.212], [6.249, 9.132, 22.781], [6.209, 7.386, 24.738], [1.198, 1.05, 16.836], [5.036, 3.967, 21.105], [6.204, 3.889, 24.736], [2.25, 5.641, 24.368], [10.456, 9.029, 19.248], [0.998, 2.134, 22.78], [7.894, 5.496, 18.97], [9.156, 7.219, 19.428], [6.249, 5.636, 22.78], [1.434, 9.666, 16.196], [0.999, 5.635, 22.782], [10.314, 3.865, 21.219], [2.511, 0.415, 20.92], [3.397, 0.392, 24.787], [8.97, 2.134, 22.972], [2.12, 1.415, 18.603], [0.959, 7.386, 24.743], [0.955, 0.391, 24.738], [2.45, 9.271, 18.966], [6.306, 5.642, 20.544], [5.163, 6.116, 18.92], [10.087, 0.385, 23.263], [10.325, 2.383, 19.131], [7.826, 9.517, 19.4], [3.756, 3.999, 17.551], [6.678, 7.789, 16.741], [9.375, 4.732, 16.093], [2.776, 0.386, 11.979], [1.414, 7.113, 14.192], [9.001, 1.586, 11.653], [3.642, 0.375, 19.34], [9.794, 7.443, 17.458], [4.827, 1.763, 19.157], [1.839, 4.486, 14.999], [9.08, 10.219, 14.669], [4.208, 4.252, 12.037]]}, "structure_after_r2SCAN": {"cell_angstrom": [10.5, 10.5, 30.0], "elements": "Si O O Si O O Si O O O O O O O O O O O Si Si O Si O O O O Si Si O O Si O O Si Si O Si O Si Si O O O O Si Si O O O O O O O Si Si O O O Si Si Si O O Si O O O Si O O O Si O Hf Hf O Hf O O O Hf O O Hf O O O O O O Hf Hf Hf O O O O Hf O Hf Hf O O Hf Hf O O Hf O Hf Hf O Hf O Hf O Hf O O O O O Hf O O Hf O O O Hf O O O O O O O O O O O Hf O Hf O O Cs Cs Cs O Cs Ga Ga O O O Cs Cs", "tags": "11011001011100100110111101100100010001010000011110010010001101101000101011122212211221222112121122221112122112222112111122112212112121122122111211111111111111", "positions_angstrom": [[3.844, 9.796, 11.439], [1.402, 8.975, 10.1], [6.627, 9.704, 5.349], [1.68, 1.581, 12.154], [7.539, 5.716, 12.569], [6.718, 4.893, 7.542], [4.509, 2.993, 8.256], [5.881, 2.904, 9.089], [7.6, 8.615, 7.64], [0.635, 2.485, 15.6], [7.106, 8.338, 12.907], [7.003, 8.814, 10.289], [5.556, 5.339, 5.205], [1.045, 4.351, 5.866], [4.064, 9.829, 9.825], [8.348, 3.036, 8.206], [1.243, 9.675, 5.48], [7.33, 4.639, 10.197], [9.935, 6.656, 10.901], [0.204, 8.68, 6.256], [3.19, 8.299, 11.746], [6.88, 9.502, 11.79], [2.2, 2.512, 13.347], [9.264, 9.786, 9.612], [4.457, 6.346, 7.325], [7.857, 0.249, 12.008], [2.248, 7.681, 10.552], [7.862, 9.688, 6.425], [9.864, 2.401, 6.169], [1.738, 2.486, 10.766], [4.021, 10.445, 8.365], [7.293, 3.114, 5.757], [2.915, 6.08, 5.232], [0.638, 2.254, 9.57], [3.371, 5.82, 8.388], [4.822, 3.277, 6.676], [7.117, 3.914, 8.786], [9.461, 7.505, 12.195], [1.555, 5.878, 6.122], [8.182, 4.551, 11.602], [3.652, 4.265, 8.805], [3.831, 10.454, 5.245], [1.917, 5.953, 7.703], [3.85, 1.557, 8.455], [6.113, 4.17, 6.204], [2.028, 3.065, 14.916], [9.102, 7.224, 9.589], [1.074, 6.648, 10.94], [5.319, 9.946, 12.052], [1.891, 1.73, 6.098], [5.171, 9.845, 7.384], [9.673, 2.343, 10.172], [8.015, 0.734, 6.914], [0.844, 2.901, 6.602], [8.179, 7.127, 13.191], [9.223, 9.119, 5.747], [2.683, 10.059, 7.53], [0.941, 3.118, 8.216], [0.334, 9.774, 9.198], [8.207, 8.582, 9.223], [2.395, 0.167, 6.043], [3.312, 6.815, 9.667], [8.629, 7.065, 14.687], [8.362, 2.306, 6.735], [0.876, 0.745, 9.032], [4.749, 7.971, 5.326], [0.517, 7.113, 5.864], [4.431, 6.442, 5.711], [9.65, 5.092, 11.156], [0.293, 8.938, 7.863], [0.192, 0.996, 12.405], [5.069, 9.499, 5.784], [8.253, 2.245, 19.752], [6.504, 2.543, 20.876], [9.389, 4.119, 19.994], [4.178, 9.418, 23.252], [5.296, 7.67, 23.541], [6.661, 0.667, 25.013], [2.957, 7.26, 17.966], [4.177, 5.923, 23.252], [5.293, 0.668, 23.538], [10.803, 5.797, 19.548], [5.365, 9.487, 19.389], [7.959, 9.412, 24.642], [4.178, 2.421, 23.25], [10.746, 7.637, 21.42], [9.429, 5.916, 23.253], [6.705, 2.413, 23.055], [9.103, 0.662, 25.064], [5.443, 7.695, 21.381], [9.65, 0.749, 19.479], [2.71, 9.417, 24.646], [1.643, 5.796, 21.02], [3.854, 4.17, 25.065], [3.057, 2.219, 15.871], [7.95, 7.598, 20.936], [9.103, 4.161, 25.062], [5.293, 4.171, 23.538], [9.108, 7.664, 25.07], [7.956, 2.412, 24.639], [1.51, 8.613, 17.868], [7.931, 4.228, 21.272], [8.186, 3.127, 12.326], [2.708, 2.419, 24.641], [4.224, 7.786, 19.52], [1.412, 4.169, 25.014], [9.43, 9.412, 23.252], [1.731, 9.49, 21.009], [2.682, 4.187, 20.564], [10.547, 7.664, 23.544], [10.543, 4.164, 23.539], [1.459, 9.407, 23.061], [7.958, 5.913, 24.642], [10.809, 0.672, 21.268], [6.731, 9.33, 20.917], [3.86, 7.671, 25.072], [1.754, 2.439, 20.765], [2.745, 7.532, 20.879], [10.238, 0.696, 17.623], [5.942, 0.641, 21.478], [6.706, 9.41, 23.057], [6.666, 7.664, 25.015], [1.611, 1.302, 17.04], [5.473, 4.237, 21.364], [6.662, 4.167, 25.013], [2.708, 5.919, 24.644], [10.893, 9.286, 19.514], [1.455, 2.412, 23.057], [8.311, 5.744, 19.238], [9.588, 7.499, 19.71], [6.706, 5.914, 23.056], [1.857, 9.911, 16.43], [1.456, 5.913, 23.059], [10.766, 4.132, 21.488], [2.947, 0.712, 21.155], [3.854, 0.67, 25.063], [9.428, 2.412, 23.249], [2.546, 1.672, 18.795], [1.416, 7.664, 25.02], [1.412, 0.669, 25.014], [2.885, 9.536, 19.227], [6.732, 5.903, 20.804], [5.566, 6.358, 19.175], [10.544, 0.663, 23.539], [10.757, 2.662, 19.388], [8.271, 9.804, 19.696], [4.077, 4.244, 17.779], [7.079, 7.928, 17.023], [9.784, 4.978, 16.411], [2.822, 0.406, 11.975], [1.488, 7.29, 14.323], [9.054, 1.599, 11.705], [4.075, 0.651, 19.579], [10.211, 7.727, 17.691], [5.275, 2.026, 19.4], [2.209, 4.641, 14.861], [9.343, 10.391, 14.947], [4.279, 4.405, 12.284]]}, "run_times": ["melt and quench of 2 cells with the learned potential PET-MAD, 64 runs (158 atoms): 3,193 to 6,081 s each on 4 vCPUs (AMD EPYC).", "r²SCAN relaxation, 125 runs (158 atoms): 126 to 1,366 s each on 16 vCPUs (AMD EPYC, Intel Xeon).", "HSE06 single point, 4 runs (158 atoms): 643 to 978 s each on 16 vCPUs (AMD EPYC, Intel Xeon)."]}